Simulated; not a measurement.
{"formula": "Y3Mg2TiS8", "space_group": "R-3m", "property": "surface energy and band edges", "of": {"face": "(0 1 -1 2)", "terminations": ["S, with Y2S2 at 0.17 Å beneath it as cut", "Mg, with YTiS4 at 1.37 Å beneath it as cut"]}, "method": {"name": "r²SCAN on a slab", "program": "dft"}, "notes": ["The cut breaks 5.0 Y–S (2.69 to 2.73 Å), 3.3 Mg–S (2.43 to 2.50 Å) and 1.7 Ti–S (2.56 Å) bonds per nm², for the two new faces together.", "The slab's two sides differ, so its energy and stress are their means, and any pair of numbers is in the order of the terminations.", "The slab is bare and stoichiometric. A learned potential (PET-OMat) chose its cut.", "The remaining notes are on the crystal's structure and ground state.", "r²SCAN can choose the wrong magnetic order, or give one to a crystal that really has none."], "caution": "Some of these results are doubtful; see the notes after them.", "values": {"mean_surface_energy_J_per_m2": null, "ionisation_energy_eV": null, "electron_affinity_eV": null}, "structure": {"cell": {"a": 7.798, "c": 18.72}, "sites": [["Y", "9d", 0.5, 0, 0.5], ["Mg", "6c", 0, 0, 0.3752], ["Ti", "3a", 0, 0, 0], ["S", "6c", 0, 0, 0.2456], ["S", "18h", 0.1555, 0.8445, 0.0785]], "relaxed_in": "r²SCAN", "starting_structure": "a calculated one from the Materials Project", "slab": {"atoms": 42, "thickness_A": 16.4, "surface_cell": {"a": 7.69, "b": 7.8, "gamma": 90.0}}}, "ground_state": {"method": "r²SCAN", "program": "dft", "energy_above_hull_meV_per_atom": 47, "magnetic_order": "ferromagnetic", "kind_of_order_is_decided_in_this_method": false}, "notes_on_the_results": {"notes": ["As cut, the slab has an electric field inside, from a polar cut or from charge that passes between its sides, and it wasn't relaxed. Another termination of this face needn't have one. Such a field tilts a slab's levels, and makes its energy depend on its thickness. So its figures are unreliable, and none is given as a value.", "The remaining notes are on the crystal's structure and ground state.", "The magnetic order is undecided, since the lowest states are too close to rank with confidence.", "The gap depends on the order: in r²SCAN and on the same k-points, another state, with opposed spins and no net moment, has a gap that is 0.11 eV wider.", "Without a U, the gap in r²SCAN of a compound with moments on an open d shell can be several times too narrow."], "on_the_method": {"known_error": "None applies, since it gives no value."}}, "run_times": {"this_property": ["The learned potential PET-OMat, first guess at the structure, which DFT may not use (14 atoms): 7 s on 4 vCPUs (AMD EPYC).", "The learned potential PET-OMat, screening and relaxations of candidate slabs, 5 runs (at most 96 atoms): from 90 s (1 face) to 8.6 min (13 faces) on 16 vCPUs, summing to 18 min.", "r²SCAN single point, 17 runs (spin-polarised): from 47 s (28 atoms, 72 k-points) to 6.5 min (70 atoms, 40 k-points, cell with vacuum) on 16 vCPUs (AMD EPYC), summing to 37 min.", "r²SCAN single point, 2 runs (14 atoms, spin-polarised): 51 s (108 k-points) and 62 s (112 k-points) on 4 vCPUs (AMD EPYC).", "r²SCAN relaxation in a fixed cell, 5 runs (spin-polarised, cell with vacuum): from 1.8 min (56 atoms, 6 k-points, 7 steps) to 9.7 min (84 atoms, 6 k-points, 12 steps) on 16 vCPUs (AMD EPYC), summing to 20 min.", "r²SCAN single point with band energies, 2 runs (84 atoms, spin-polarised, cell with vacuum): 4.9 min (12 k-points, bands at 17 k-points) and 6.6 min (28 k-points, bands at 14 k-points) on 16 vCPUs (AMD EPYC).", "r²SCAN single point with band energies, 2 runs (14 atoms, bands at 1 k-point, spin-polarised): 10 s (3×3×3 k-mesh) and 14 s (4×4×4 k-mesh) on 4 vCPUs (AMD EPYC).", "HSE06 single point with band energies (14 atoms, 3×3×3 k-mesh, bands at 2 k-points, spin-polarised): 21 s on 16 vCPUs (AMD EPYC).", "HSE06 single point, 2 runs (56 atoms, 6 k-points, spin-polarised, cell with vacuum): 8.5 to 12 min each on 16 vCPUs (AMD EPYC).", "Together these used 29 vCPU-hours.", "These runs were for 5 cuts of its faces together."]}}